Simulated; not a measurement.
{"material": "amorphous Bi₆₃W₃₇ oxide", "family": "optical oxide films and glasses", "design": {"base": "Bi", "second": "W", "second_percent": 37, "third": null, "third_percent": 0, "fourth": null, "fourth_percent": 0}, "nominal_atomic_percent": {"Bi": 20.62, "O": 67.27, "W": 12.11}, "method": "One cell of this glass, which learned potentials quenched from the melt and DFT then relaxed. One cell's values scatter about the glass's. Springs kept the hot anions from pairing. So fast a quench leaves more disorder than a real glass has, and the composition may really crystallise or unmix. VASP then calculated the cells in r²SCAN+rVV10 at one k-point, without spin. A cell counts as relaxed if no force is over 0.15 eV/Å. A learned potential proposes how the ions follow a strain or a field, and directions in which it slides are pinned. That can leave one cell's modulus a fifth too high. The moduli are Voigt's averages, an upper bound. Neighbours are counted within 1.32 times the cation's usual distance to its three nearest anions, and their means are over the cations. The mean bond length averages each kind of bond's median. The formation energy is from the elements' crystals and molecules, whose runs had their own cutoff and k-meshes, with no correction. The electrons' responses are plain r²SCAN's. The spectrum is of independent electrons on a finer mesh, with the empty bands raised by HSE06's shift. Tauc's line is fitted where α is 30,000 to 200,000 per cm, and no gap is given where it ends well below the cells' lowest transitions. The index is at 633 nm, from ε∞ in a finite field, with that spectrum's dispersion.", "check_against_measurements": {"summary": "Against measurements on dense films and bulk glasses of oxides and oxynitrides, this method's mean error, and its root-mean-square error in a change, were: density 1% low and 5% (45 cases); Young's modulus 18% low and 21% (29 cases); index 1% high and 3% (34 cases); dielectric constant κ 3% low and 37% (76 cases); Tauc gap 13% low and 23% (31 cases, and 1 with no value). Over amorphous materials of all sorts, they were 1% high and 2% for 50 bond lengths, and 1% high and 13% for 53 coordination numbers. No formation energy or thermal conductivity was compared.", "properties": {"density": {"bar": "met", "least_change_taken_as_resolved": "12%"}, "Young's modulus": {"bar": "missed, with an error in a change of 21% (23% among films), against a bar of 11% and 64% for predicting no change", "least_change_taken_as_resolved": "26%"}, "refractive index": {"bar": "missed, with an error in a change of 4.1% among films, against a bar of 3.5% and 19% for predicting no change", "least_change_taken_as_resolved": "7%"}, "dielectric constant κ": {"bar": "missed, with an error in a change of 37% (45% among films), against a bar of 15% and 90% for predicting no change", "least_change_taken_as_resolved": "57%"}, "Tauc gap": {"bar": "missed, with an error in a change of 23%, against a bar of 9% and 39% for predicting no change", "least_change_taken_as_resolved": "26%"}, "mean bond length": {"bar": "missed, with an error in a change of 2.7% among films, against a bar of 2% and 22% for predicting no change", "least_change_taken_as_resolved": "4%"}, "mean coordination number": {"bar": "missed, with an error in a change of 13% (15% among films), against a bar of 10% and 69% for predicting no change", "least_change_taken_as_resolved": "17%"}}}, "atoms_in_the_cell": {"Bi": 20, "O": 66, "W": 12}, "density_g_per_cm3": 8.171, "youngs_modulus_gpa": 60.282, "mean_coordination": 5.75, "mean_bond_length_angstrom": 2.166, "formation_energy_ev_per_atom": -1.836, "bulk_modulus_gpa": 46.833, "shear_modulus_gpa": 23.448, "failures": [], "structure_from_the_learned_potential": {"cubic_cell_side_angstrom": 12.264, "positions_angstrom": {"Bi": [[0.469, 1.47, 7.743], [8.66, 6.374, 10.357], [4.814, 5.757, 5.353], [6.996, 8.04, 6.981], [9.666, 0.175, 11.271], [0.814, 11.09, 11.965], [0.403, 5.552, 5.854], [2.476, 0.859, 2.843], [10.903, 9.218, 9.982], [2.8, 7.241, 7.865], [4.743, 12.093, 5.879], [7.488, 3.265, 12.001], [10.584, 8.283, 1.112], [8.427, 11.067, 5.041], [7.742, 1.459, 7.187], [1.196, 8.372, 3.798], [2.112, 4.638, 10.623], [4.536, 11.137, 0.148], [6.881, 1.441, 2.754], [10.572, 2.188, 4.944]], "O": [[1.703, 4.284, 1.205], [5.388, 7.56, 4.008], [4.194, 0.436, 3.923], [7.987, 3.358, 5.969], [5.812, 10.367, 4.956], [9.829, 5.514, 6.41], [4.584, 1.622, 7.588], [9.308, 0.656, 5.918], [6.996, 5.851, 5.726], [1.316, 10.001, 9.556], [7.203, 11.416, 7.572], [8.15, 12.046, 3.174], [8.277, 2.216, 1.361], [3.348, 9.379, 4.411], [3.552, 3.021, 9.756], [11.694, 7.355, 5.151], [4.702, 9.79, 2.05], [3.845, 4.595, 11.918], [11.914, 9.268, 12.038], [11.738, 3.856, 2.992], [0.121, 1.591, 5.723], [2.105, 12.142, 7.701], [8.508, 4.037, 8.492], [11.035, 0.758, 3.453], [7.594, 6.354, 8.071], [6.471, 12.127, 1.34], [10.544, 2.631, 7.693], [11.847, 11.777, 1.329], [2.816, 5.292, 8.73], [7.249, 9.476, 3.032], [2.2, 6.794, 11.3], [12.249, 6.726, 7.529], [5.946, 3.817, 1.29], [2.781, 11.819, 1.272], [3.866, 4.987, 2.736], [6.212, 11.314, 10.262], [11.473, 9.498, 7.067], [8.411, 5.065, 12.049], [9.698, 2.502, 10.637], [3.223, 11.875, 10.434], [12.203, 3.212, 9.622], [2.065, 2.91, 7.245], [10.342, 10.539, 4.15], [11.575, 11.943, 10.629], [1.12, 6.051, 3.539], [4.752, 7.161, 6.961], [7.424, 9.079, 8.891], [9.13, 8.286, 6.099], [9.331, 10.398, 1.209], [6.579, 0.757, 5.493], [10.071, 7.707, 8.548], [3.899, 9.943, 8.272], [10.425, 5.228, 9.8], [0.932, 11.34, 3.901], [4.803, 4.284, 7.145], [9.972, 7.779, 11.312], [8.63, 0.268, 9.382], [6.806, 9.764, 0.311], [9.086, 10.377, 10.467], [2.36, 6.405, 5.966], [2.126, 7.891, 1.814], [11.715, 6.195, 1.197], [4.607, 7.104, 0.581], [12.035, 9.368, 2.55], [3.709, 2.275, 1.633], [3.258, 9.422, 11.817]], "W": [[10.458, 3.475, 9.336], [8.237, 4.945, 6.871], [10.774, 7.934, 6.848], [11.62, 11.327, 3.108], [2.675, 10.986, 8.982], [3.064, 7.774, 0.28], [7.594, 10.552, 1.654], [3.722, 3.121, 7.976], [4.978, 9.267, 3.74], [4.156, 3.997, 1.336], [0.432, 5.074, 2.178], [7.572, 10.874, 9.283]]}}, "structure_relaxed_by_dft": {"cubic_cell_side_angstrom": 11.478, "positions_angstrom": {"Bi": [[11.374, 0.236, 6.656], [6.761, 6.213, 10.106], [4.411, 5.269, 4.891], [6.596, 7.721, 6.817], [9.316, 0.071, 10.413], [0.752, 9.5, 11.378], [0.461, 4.731, 6.211], [2.183, 1.541, 3.729], [9.909, 8.279, 9.24], [2.595, 7.216, 7.221], [4.59, 11.038, 5.982], [7.967, 3.23, 0.665], [9.186, 7.172, 1.192], [8.165, 10.236, 4.794], [7.582, 1.44, 7.014], [1.485, 7.133, 3.259], [1.718, 4.283, 9.679], [3.585, 11.439, 0.682], [6.106, 1.435, 3.286], [9.714, 2.459, 4.174]], "O": [[1.535, 3.69, 0.766], [4.868, 6.779, 3.246], [4.042, 0.535, 4.071], [7.25, 3.079, 5.486], [5.67, 9.272, 4.746], [9.381, 5.324, 5.659], [4.814, 1.441, 7.295], [9.224, 0.756, 5.544], [6.709, 5.64, 5.181], [1.422, 8.989, 8.939], [6.485, 10.188, 7.365], [7.209, 11.033, 3.026], [8.133, 2.343, 2.737], [3.105, 8.665, 4.009], [3.17, 2.793, 9.146], [11.056, 7.106, 4.19], [4.536, 9.655, 1.888], [3.688, 4.824, 11.194], [10.721, 7.987, 11.376], [10.134, 3.189, 1.139], [11.213, 2.419, 6.818], [2.152, 11.437, 7.548], [8.672, 3.383, 7.472], [11.091, 1.34, 2.988], [7.228, 5.661, 7.75], [5.916, 0.37, 1.181], [9.689, 1.023, 8.4], [11.03, 11.012, 1.001], [2.204, 4.625, 7.55], [6.714, 8.563, 2.282], [3.148, 6.49, 9.353], [11.441, 6.818, 6.787], [5.663, 3.879, 1.516], [1.91, 0.074, 2.123], [3.217, 4.626, 2.696], [4.592, 10.768, 9.204], [10.557, 9.384, 5.938], [8.135, 5.3, 0.672], [9.162, 3.134, 10.047], [2.202, 11.232, 10.316], [0.31, 2.475, 9.642], [2.675, 2.571, 5.923], [9.897, 10.404, 3.45], [10.901, 10.273, 9.844], [0.292, 3.982, 3.429], [4.54, 6.796, 6.385], [6.257, 8.098, 8.971], [8.581, 7.92, 4.669], [8.448, 10.122, 0.762], [6.474, 0.456, 5.292], [8.885, 7.683, 7.228], [3.652, 9.141, 7.559], [10.971, 4.592, 8.301], [0.944, 11.452, 4.655], [4.875, 4.122, 7.022], [8.395, 7.383, 10.635], [6.971, 0.391, 9.57], [6.13, 9.684, 11.094], [8.374, 9.855, 9.379], [2.265, 6.076, 5.109], [2.346, 7.049, 0.752], [11.115, 5.845, 1.434], [5.285, 6.999, 0.086], [0.724, 9.225, 2.655], [3.595, 2.097, 1.342], [3.451, 8.926, 10.599]], "W": [[10.312, 2.9, 8.675], [7.823, 4.707, 6.28], [10.089, 7.684, 5.713], [11.465, 10.908, 2.771], [2.701, 10.258, 8.792], [3.585, 7.198, 10.977], [6.774, 10.114, 1.316], [3.692, 2.86, 7.373], [4.767, 8.559, 3.35], [3.907, 3.883, 1.25], [0.062, 4.131, 1.675], [6.365, 10.215, 9.236]]}}, "run_times": ["melt and quench on the learned potential PET-MAD-S 1.6 (with VASP's single points, to correct its pressure), 6 runs (98 to 103 atoms): 7,752 to 11,628 s each on 4 vCPUs (AMD EPYC).", "r²SCAN+rVV10 relaxation in VASP, 6 runs (98 to 103 atoms): 732 to 7,811 s each on 16 vCPUs (AMD EPYC, Intel Xeon).", "r²SCAN response to a field in VASP, 2 runs (98 atoms): 3,930 to 6,709 s each on 16 vCPUs (AMD EPYC).", "r²SCAN response to a field in VASP (again, by damped steps, as the Born charges had missed their sum rule), 2 runs (98 atoms): 4,979 to 6,485 s each on 16 vCPUs (AMD EPYC).", "r²SCAN+rVV10 force constants in VASP, 2 runs (98 atoms): 640 to 797 s each on 16 vCPUs (AMD EPYC, Intel Xeon).", "r²SCAN+rVV10 elastic constants in VASP, 4 runs (98 atoms): 616 to 2,294 s each on 16 vCPUs (AMD EPYC).", "HSE06 levels in VASP, 3 runs (98 atoms): 401 to 442 s each on 16 vCPUs (AMD EPYC).", "r²SCAN optical spectrum in VASP, 3 runs (98 atoms): 621 to 1,231 s each on 16 vCPUs (AMD EPYC).", "r²SCAN response to a field in VASP, with no result: 9,886 s on 16 vCPUs (AMD EPYC)."]}